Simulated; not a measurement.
{"formula": "Cu2HgSnSe3S", "space_group": "Cm", "property": "point defect", "of": {"defect": "N on S's site"}, "method": {"name": "HSE06 supercell at one k-point, with the atoms held where r²SCAN left them after a search in PBEsol, and corrected for its size", "program": "VASP 6.6.1, with our DFT code for the band gap and the permittivities, our DFT code for the step to the valence-band top, and pydefect 0.10.1 for the correction", "known_error": "Only two deep acceptors' levels were checked, which were 0.06 and 0.13 eV deeper than measured; those tests had no host whose gap r²SCAN closes. Any check of this hybrid's levels against measurement, here or in the notes, used r²SCAN's step from the supercell's highest filled level to the valence-band top. None was repeated with the hybrid's own step, which is used here. That step is calculated in our DFT code, and is taken to be the same in VASP."}, "notes": ["Charges from +1 to −1 were calculated, in a supercell of 48 atoms whose images lie 10.8 Å apart. There, at one mean-value k-point, away from Γ, VASP relaxed ten defect structures with PBEsol, and then, with r²SCAN, the best at each charge that the defect held. A relaxation stops, often at its first step in the second functional, once it is predicted to gain under 4 meV more in the first or 8 meV in the second, and that gain is counted. One that runs out of steps may have up to 50 meV left. The size correction (after Kumagai and Oba) uses a static permittivity of 16.1 to 18.6 by axis, from our DFT code's perturbation theory with r²SCAN. That functional gives this crystal next to no gap, so the permittivity is a rough one, from a coarse k-mesh that avoids the points of high symmetry.", "Only the nearest neighbours are listed, so longer bonds may be left out.", "The remaining notes are on the crystal's structure and ground state.", "r²SCAN puts Cu's and Ag's filled d levels too high, so such a compound's gap is typically 0.6 to 1.1 eV too narrow, and can close."], "caution": "Some of these results are doubtful; see the notes after them.", "values": {"host_band_gap_eV": 0.41, "stable_charges": [0, -1], "transition_levels": [{"charges": "0/-1", "above_valence_band_eV": null, "below_conduction_band_eV": null}]}, "structure": {"cell": {"a": 8.185, "b": 8.199, "c": 6.979, "beta": 125.59}, "sites": [["Cu", "4b", 0, 0.2354, 0], ["Hg", "2a", 0.4898, 0, 0.4815], ["Sn", "2a", 0.9987, 0, 0.4839], ["Se", "2a", 0.611, 0, 0.1987], ["Se", "4b", 0.1371, 0.2431, 0.7715], ["S", "2a", 0.0982, 0, 0.2107]], "relaxed_in": "r²SCAN", "starting_structure": "a calculated one from the Open Quantum Materials Database"}, "ground_state": {"method": "r²SCAN", "program": "our DFT code", "energy_above_hull_meV_per_atom": 11, "magnetic_order": "none"}, "notes_on_the_results": {"notes": ["VASP then ran HSE06 on two of the defect's structures and on the perfect cell, with the atoms held. Those are the states that were stable in r²SCAN or might become so, and the hybrid hasn't tested any other charge. The valence-band top is the perfect cell's highest level, moved by HSE06's own step from its k-point to the true top, and the gap of 0.4 eV is HSE06's by our DFT code. Spin–orbit coupling is left out, and may narrow that gap by up to a few tenths of an eV. The step from the perfect cell's highest filled level to the valence-band top is 0.20 eV, by two HSE06 runs in our DFT code on r²SCAN's structures: the perfect supercell at its one k-point, and the crystal's own cell on a k-mesh. Having only one k-point shifts that level, usually downwards through the exact exchange, and counting the step from it cancels that error.", "A carrier is widely spread in the hybrid. In so small a cell its exchange with itself and the size correction then make its level too deep, so that isn't settled. In our tests such acceptors came out 0.15 to 0.35 eV deeper than measured.", "As the Fermi level rises through the gap, the defect's charge goes from 0 to −1. (0/−1) isn't settled, and came out 0.14 eV above the valence-band top and 0.26 eV below the conduction-band bottom. No positive state was found to be stable in the gap.", "Counting from the valence-band top, the study from r²SCAN's energies, in the same gap, has (0/−1) shallow, about 0.071 eV from the valence-band top by a hydrogen-like model.", "At a charge of −1, it has 2 Cu at 1.94 Å, 1 Sn at 2.06 Å and 1 Hg at 2.24 Å, where S had 2 Cu at 2.27 Å, 1 Sn at 2.47 Å and 1 Hg at 2.61 Å. At a charge of 0, with one unpaired electron and 46% of the atoms' spin on two Cu and one N, it has 2 Cu at 1.93 Å, 1 Sn at 2.07 Å and 1 Hg at 2.24 Å, where S had 2 Cu at 2.27 Å, 1 Sn at 2.47 Å and 1 Hg at 2.61 Å.", "At a charge of −1, HSE06 leaves a force of 0.8 eV/Å, net of any in the perfect cell, on an atom, so that state might gain up to some tenths of an eV by relaxing. At a charge of 0 a carrier has a wide orbital, which in so small a cell gains up to 0.11 eV too much by exchange with itself, so it may be bound that much less."]}, "run_times": {"this_property": ["Our DFT code, r²SCAN single point (8 atoms, 60 k-points): 9 s on 4 vCPUs (Intel Xeon 6975P-C).", "Our DFT code, HSE06 single point with band energies, 2 runs (8 atoms, 75 k-points): 86 s (bands at 5 k-points) and 2.2 min (bands at 3 k-points) on 16 vCPUs (AMD EPYC).", "Our DFT code, HSE06 single point (8 atoms, 75 k-points): 80 s on 16 vCPUs (AMD EPYC).", "Our DFT code, r²SCAN single point with band energies (8 atoms, 100 k-points, bands at 4 k-points): 17 s on 4 vCPUs (Intel Xeon 6975P-C).", "Our DFT code, r²SCAN DFPT permittivity and Born charges with their ground state (8 atoms, 45 k-points): 6.6 min on 4 vCPUs (AMD EPYC 9R45).", "Our DFT code, r²SCAN DFPT Γ-point phonons with their ground state (8 atoms, 45 k-points): 35 min on 4 vCPUs (AMD EPYC 9R45).", "pydefect, finite-size charge corrections, 10 runs: 2 to 3 s each on 4 vCPUs, summing to 25 s.", "Our DFT code, HSE06 single point of the perfect supercell for the step to the valence-band top (48 atoms, 1 k-point): 21 s on 16 vCPUs (Intel Xeon).", "Our DFT code, HSE06 single point with band edges for the step to the valence-band top (8 atoms, 125 k-points): 15 s on 16 vCPUs (Intel Xeon).", "Its runs, timed or not, include those on the perfect crystal, and the semilocal search for the defect's structures."]}}